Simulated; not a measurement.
{"formula": "Cs2LiMo3F12", "space_group": "R-3m", "property": "effective masses", "method": {"name": "r²SCAN+U without spin–orbit coupling or phonons, as the bare bands' conductivity masses, averaged over each edge's carriers at 300 K", "program": "The DFT code and BoltzTraP2 26.3.1"}, "notes": ["A carrier's mass is the harmonic mean over directions.", "The distance to the next band is the least at one k-point, among the states within 0.1 eV of the edge.", "A density-of-states mass is that of one band with both spins which would hold as many carriers.", "The moments are held in their order, which a real crystal may have lost at 300 K. Another order, even of nearly the same energy, can halve or double a heavy mass.", "These masses can depend strongly on the U, and with the same U two codes differed by a quarter in one of our tests. Real carriers in such a crystal may hop as small polarons, which are left out.", "Coordinates of k are in the reciprocal axes of the conventional cell.", "The remaining notes are on the crystal's structure and ground state.", "The gap in r²SCAN+U may be too narrow, but a U on Mo or W can also open a gap in a crystal that is really a metal.", "r²SCAN+U can choose the wrong magnetic order, or give one to a crystal that really has none."], "caution": "Some of these results are doubtful; see the notes after them.", "values": {"electron_mass_mₑ": 1.2, "electron_masses_by_direction_mₑ": {"in the ab plane": 1.1, "along c": 1.8}, "electron_density_of_states_mass_mₑ": 0.95, "effective_density_of_conduction_states_at_300_K_per_cm3": 2.3e+19, "conduction_bottom_at": "Γ", "distance_to_the_next_conduction_band_of_its_spin_eV": 0.06, "distance_to_the_conduction_bottom_of_the_other_spin_eV": 0.02, "hole_mass_mₑ": 7.1, "hole_masses_by_direction_mₑ": {"in the ab plane": 5.2, "along c": 31}, "hole_density_of_states_mass_mₑ": 6.2, "effective_density_of_valence_states_at_300_K_per_cm3": 3.9e+20, "valence_top_at": "zone-boundary point k = (0, 0, 1.5)", "distance_to_the_next_valence_band_of_its_spin_eV": 0.0, "distance_to_the_valence_top_of_the_other_spin_eV": 2.68}, "structure": {"cell": {"a": 7.594, "c": 18.518}, "sites": [["Cs", "6c", 0, 0, 0.3604], ["Li", "3a", 0, 0, 0], ["Mo", "9d", 0.5, 0, 0.5], ["F", "18h", 0.1293, 0.8707, 0.939], ["F", "18h", 0.1337, 0.8663, 0.1957]], "relaxed_in": "r²SCAN+U (U = 2.7 eV on Mo)", "starting_structure": "a calculated one from the Alexandria database"}, "ground_state": {"method": "r²SCAN+U", "program": "dft", "energy_above_hull_meV_per_atom": 10, "magnetic_order": "ferromagnetic", "kind_of_order_is_decided_in_this_method": false}, "notes_on_the_results": {"notes": ["The valence band comes within 0.02 eV of its top at Γ too.", "HSE06 puts a band edge in another valley, so the masses may differ from these.", "The remaining notes are on the crystal's structure and ground state.", "The magnetic order is undecided, since the lowest states are too close to rank with confidence."], "on_the_method": {"known_error": "We have no test on magnets or on bands as narrow as its holes', whose masses depend strongly on the functional and the U, and whose real carriers often hop as small polarons."}}, "run_times": {"this_property": ["r²SCAN+U single point with band energies, 6 runs (18 atoms, 128 k-points, spin-polarised): from 16 s (bands at 20 k-points) to 86 s (bands at 320 k-points) on 16 vCPUs (Intel Xeon), summing to 5.0 min.", "BoltzTraP2, band interpolation and Boltzmann transport (18 atoms, 12 bands, 464 irreducible k-points): 14 s on 4 vCPUs (AMD EPYC).", "Together these used 82 vCPU-minutes."]}}